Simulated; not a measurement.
{"formula": "CoRhSb6", "space_group": "C2/m", "property": "orbital make-up of the electronic states", "method": {"name": "r²SCAN, with Löwdin's projections of the states", "program": "our DFT code", "known_error": "In our tests on 61 crystals, our DFT code and VASP agreed within 0.05 eV on a centre and 1 point on a share nine times in ten, but another choice of orbitals often changes a share by 10 to 60% of itself, and typically moves a centre by 0.1 eV, or by 0.3 for an early metal's d and 0.7 for a metal's p."}, "notes": ["Our DFT code projects the states on free atoms' orbitals, made orthogonal by Löwdin's method, and our own script averages over energy, so counts and shares are approximate.", "A shell's centre is the mean energy of the middle 80% of its filled states, over all its element's atoms, and its marks are the means around their 10% and 90% points. Its count includes its share of the bonds, so a formally empty shell has one too.", "Energies are from the valence-band top, and states are counted down to −12 eV, or −17 for Sb 5s and Sb 5p. A shell may have gaps between its marks, so its centre is a mean and needn't be a level. Weight in a distant band can pull a mark far out, and the centre too.", "The shares of the highest filled and the lowest empty state are means over any states that are degenerate with them. Those within 0.3 eV can differ, since a flatter band nearby can outweigh that state.", "The rest of the states lies in shells that aren't named, such as most elements' outer s, or in no orbital, as between the atoms. Most metals' empty p shells aren't projected on, so their neighbours' counts and shares take in part of that weight.", "These states are calculated without spin–orbit coupling, which would split Sb 5p, and could mix or swap the make-up of the band edges.", "The remaining notes are on the crystal's structure and ground state.", "r²SCAN puts the magnetic metals Cr, Fe and Co too low in energy beside many of their compounds, so one that has been made can seem unstable, most of all where that element is among its competing phases.", "The ground state's two gaps alone don't show whether spin–orbit coupling has inverted the bands."], "caution": "Some of these results are doubtful; see the notes after them.", "structure": {"cell": {"a": 12.94, "b": 9.188, "c": 9.186, "beta": 134.75}, "sites": [["Co", "4e", 0.25, 0.25, 0], ["Rh", "4f", 0.25, 0.25, 0.5], ["Sb", "4i", 0.1538, 0, 0.3124], ["Sb", "4i", 0.1585, 0, 0.9916], ["Sb", "8j", 0.0061, 0.3369, 0.6624], ["Sb", "8j", 0.1631, 0.3436, 0.1578]], "relaxed_in": "r²SCAN", "starting_structure": "a calculated one from the Alexandria database"}, "values": {"filled_shells": {"Co 3d": {"electrons_per_atom": 8.0, "centre_eV": -2.13, "lower_mark_eV": -3.6, "upper_mark_eV": -1.3}, "Rh 4d": {"electrons_per_atom": 8.4, "centre_eV": -3.31, "lower_mark_eV": -5.3, "upper_mark_eV": -1.9}, "Sb 5s": {"electrons_per_atom": 1.7, "centre_eV": -9.73, "lower_mark_eV": -12.0, "upper_mark_eV": -5.4}, "Sb 5p": {"electrons_per_atom": 3.3, "centre_eV": -3.49, "lower_mark_eV": -7.6, "upper_mark_eV": -1.2}}, "shares_within_0.3_eV_of_the_valence_band_top_percent": {"Sb 5p": 78, "Co 3d": 7, "Sb 5s": 5, "Rh 4d": 3, "the rest": 8}, "shares_within_0.3_eV_of_the_conduction_band_bottom_percent": {"Co 3d": 34, "Sb 5p": 33, "Sb 5s": 16, "Rh 4d": 14, "the rest": 4}, "shares_of_the_highest_filled_state_percent": {"Sb 5p": 91, "the rest": 9}, "shares_of_the_lowest_empty_state_percent": {"Co 3d": 50, "Sb 5s": 25, "Sb 5p": 15, "Rh 4d": 7, "the rest": 3}}, "ground_state": {"method": "r²SCAN", "program": "our DFT code", "energy_above_hull_meV_per_atom": 5, "magnetic_order": "none"}, "notes_on_the_results": {"notes": ["At the valence-band top the band is so light that few k-points lie near it, so the shares within 0.3 eV of it may be off by 10 points.", "The remaining notes are on the crystal's structure and ground state.", "In r²SCAN, a gap as narrow as this crystal's is often half the real one, or less."]}, "run_times": {"this_property": ["Our DFT code, r²SCAN single point with density of states (16 atoms, 6×6×6 k-mesh, 9×9×9 k-mesh for the density of states): 2.3 min on 16 vCPUs (Intel Xeon)."]}}